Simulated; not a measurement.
{"formula": "Mg3PdO2(BO3)2", "space_group": "C2/m", "property": "large polarons", "method": {"name": "r²SCAN, by Fröhlich's model and Feynman's solution of it, from the band masses, the Born charges and the vibrations at Γ", "program": "dft", "known_error": "In our tests on six simple semiconductors and halides, the electrons' coupling lay within 20% of the value that follows from measurements in five (listed by Devreese, arXiv:cond-mat/0004497) and was half of it in CuCl (whose measured phonon we took from memory), and holes, edges of d or f bands and compounds of Pb, Bi or Po weren't tested."}, "notes": ["Masses are in electron masses, at the polar phonons' energy from each band edge, and α is the Fröhlich coupling. The model leaves out short-range forces, which can trap a carrier whatever its α.", "Here k is in the reciprocal vectors of the cell that is given.", "The remaining notes are on the crystal's structure and ground state.", "In our tests on compounds of Rh, Ir, Pd, Pt or Au with oxygen or a halogen, the gap in r²SCAN was typically 30 to 50% narrower than HSE06's, which may itself be too wide."], "values": {"electron_frohlich_coupling": 5.32, "electron_polaron_binding_meV": null, "electron_polaron_mass_m_e": null, "hole_frohlich_coupling": 1.93, "hole_polaron_binding_meV": 145, "hole_polaron_mass_m_e": 2.8, "mean_longitudinal_polar_phonon_meV": 74}, "structure": {"cell": {"a": 16.832, "b": 3.09, "c": 5.203, "beta": 90.39}, "sites": [["Mg", "2a", 0, 0, 0], ["Mg", "4i", 0.1847, 0, 0.3356], ["Pd", "2d", 0, 0.5, 0.5], ["B", "4i", 0.3508, 0, 0.1585], ["O", "4i", 0.0591, 0, 0.3428], ["O", "4i", 0.3086, 0, 0.3801], ["O", "4i", 0.3227, 0, 0.9169], ["O", "4i", 0.4362, 0, 0.1715]], "relaxed_in": "r²SCAN", "starting_structure": "a guess, made by putting other elements into another crystal's structure, and relaxing or resizing it with learned potentials"}, "ground_state": {"method": "r²SCAN", "program": "dft", "energy_above_hull_meV_per_atom": 0, "magnetic_order": "none"}, "notes_on_the_results": {"notes": ["ε∞ is 4.61 and ε₀ is 9.10, and 1/ε∞ − 1/ε₀, as a mean over directions, is 0.108. The longitudinal polar modes that screen most lie between 47 and 151 meV. One mean stands for them only roughly.", "Electrons, at a point near k = (0, 0.39, 0): the conductivity mass is 14, and α uses ⟨√m⟩² = 12. Summed over the polar modes, α is 5.32, and with a mean phonon of 75 meV the length √(ħ/2mω) is 2.1 Å. The polaron is bound by 431 meV, and its mass is 92. With the band's anisotropy, the coupling adds to the polaron's mass, to first order, as α = 6.98 would in a round band. By direction and band, the masses run from about 3.1 to 37 or more, so one mass stands for them only roughly. The polaron's binding and mass count as no value, and α is rough, since the length is too short for a model that treats the crystal as a continuum. Many carriers would lie further from the edge than the band was followed, so the conductivity mass and the polaron's mass are rough. Another valley at a point near k = (1, 0, −0.5), 0.12 eV further from the gap, is left out.", "Holes, at Γ: the conductivity mass is 1.9, and α uses ⟨√m⟩² = 1.6. Summed over the polar modes, α is 1.93, and with a mean phonon of 73 meV the length √(ħ/2mω) is 5.6 Å. That is only a few atomic spacings, so the model's values are rough. The polaron is bound by 145 meV, and its mass is 2.8. Another valley at the zone-boundary point k = (1, 0, −0.5), 0.09 eV further from the gap, is left out.", "Each band within 0.12 eV of an edge is calculated out to 0.4 Å⁻¹ from it, and interpolated smoothly between the calculated directions. The conductivity mass is from the carriers' mean squared speed in those bands, by Boltzmann's weights. Their kT is set to two fifths of the phonons' energy, so that a parabolic band's current would be carried at that energy.", "For the coupling and the range of masses, a band is taken as a parabola in each direction, which understates α and the polaron's mass where it flattens further out. Where it doesn't reach the phonons' energy, the parabola is fitted where it comes nearest to that, and is rough. In the coupling, a split-off band counts by its Boltzmann factor at 300 K, or is left out if it's over 0.04 eV away and flat in some direction. A polaron's mass is the conductivity mass times the factor that Feynman's whole solution gives for the ellipsoid that best fits its band."]}, "run_times": {"this_property": ["r²SCAN DFPT Γ-point phonons, permittivity and Born charges with their ground state (14 atoms, 135 k-points, further k-points of its own for the field's response): 31 s on 16 vCPUs (AMD EPYC).", "r²SCAN single point with band energies, 2 runs (14 atoms, 80 k-points): 9 s (bands at 196 k-points) and 10 s (bands at 105 k-points) on 16 vCPUs (AMD EPYC).", "r²SCAN single point with band energies, 6 runs (14 atoms, 80 k-points): from 8 s (bands at 1 k-point) to 10 s (bands at 20 k-points) on 4 vCPUs (AMD EPYC), summing to 52 s.", "r²SCAN single point with band energies, 2 runs (14 atoms, 80 k-points): 25 s (bands at 15 k-points) and 28 s (bands at 11 k-points) on 4 vCPUs (Intel Xeon).", "Together these used 20 vCPU-minutes."]}}